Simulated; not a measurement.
{"series": "Core levels after a step on amorphous SiO₂ with 4.1 OH per nm²: first SiHL₃ binds at O–H and loses L as HL; and in this step the grafted group loses L as HL to another O–H", "what_changes": "the ligand L", "about": "These values are gathered from the members' own records, and the series may have further members that aren't given here. A pair of members is compared in the methods that have both. The methods disagree on it if two put it in opposite orders, each by more than any stated margin, and it's otherwise too close to tell if one is within that margin. Signs are counted likewise. A percentage is null where the mean size is within the margin. Agreement between methods doesn't show that they're right.", "quantities": [{"quantity": "Si 2p3/2 binding energy from the clean face's vacuum level, in eV", "methods_and_checks": ["Plane-wave PAW DFT in VASP 6.6.1, as the difference of total energies with and without a core hole, corrected on a surface for the hole's periodic images. Each functional takes the same structure, which r²SCAN+rVV10 in our DFT code relaxed, mostly from a learned potential's proposal. Each element's binding energies are tied to one measured line, so the functionals' agreement on their size shows little, and it's their changes between members that test them. The runs have a frozen core, and on our test molecules r²SCAN's 2p shifts of Al, Si, P and S were on average 6 to 7% larger than all-electron PySCF's, by up to 0.6 eV, and some metals' were off by as large a share or more. A small shift whose initial- and final-state parts nearly cancel can be off by a larger one. A member with unlike atoms of an element gives the sort that its note names. Unless the quantity names an element, that atom can be of another element from one member to the next, as the one that binds comes first. Outside metals each face has its own zero, its vacuum level, so a change of binding energy between faces includes that of their potentials, and spectra wouldn't show it as it stands. Members can differ in their site and coverage, and their own records have the known errors."], "members": [{"member": "Cl", "note": "2p3/2 of Si in ClHSi, bonded to H and Cl, and to 2 O of the surface; its sort is unchecked against measurements", "r²SCAN": 108.73, "HSE06": 108.79, "PBEsol": 108.52}, {"member": "NMe₂", "note": "2p3/2 of Si in C2H7NSi, bonded to H and N, and to 2 O of the surface; its sort is unchecked against measurements", "r²SCAN": 107.79, "HSE06": 107.85, "PBEsol": 107.61}], "agreement": {"margin": 0.1, "all methods": {"on_each_member's_sign": {"agree": 2, "disagree": 0}, "on_each_pair's_order": {"agree": 1, "disagree": 0}}, "HSE06 against r²SCAN": {"on_each_member's_sign": {"agree": 2, "disagree": 0}, "on_each_pair's_order": {"agree": 1, "disagree": 0}, "mean_difference": 0.06, "mean_absolute_difference_as_percent_of_the_mean_size": 0.1, "mean_absolute_difference_in_changes_between_members_as_percent_of_their_mean_size": 0.0}, "PBEsol against r²SCAN": {"on_each_member's_sign": {"agree": 2, "disagree": 0}, "on_each_pair's_order": {"agree": 1, "disagree": 0}, "mean_difference": -0.195, "mean_absolute_difference_as_percent_of_the_mean_size": 0.2, "mean_absolute_difference_in_changes_between_members_as_percent_of_their_mean_size": 3.2}}}, {"quantity": "shift from the substrate's own line, of a surface atom that the species has changed, in eV", "methods_and_checks": ["Plane-wave PAW DFT in VASP 6.6.1, as the difference of total energies with and without a core hole, corrected on a surface for the hole's periodic images. Each functional takes the same structure, which r²SCAN+rVV10 in our DFT code relaxed, mostly from a learned potential's proposal. Each element's binding energies are tied to one measured line, so the functionals' agreement on their size shows little, and it's their changes between members that test them. The runs have a frozen core, and on our test molecules r²SCAN's 2p shifts of Al, Si, P and S were on average 6 to 7% larger than all-electron PySCF's, by up to 0.6 eV, and some metals' were off by as large a share or more. A small shift whose initial- and final-state parts nearly cancel can be off by a larger one. A member with unlike atoms of an element gives the sort that its note names. Unless the quantity names an element, that atom can be of another element from one member to the next, as the one that binds comes first. Outside metals each face has its own zero, its vacuum level, so a change of binding energy between faces includes that of their potentials, and spectra wouldn't show it as it stands. Members can differ in their site and coverage, and their own records have the known errors."], "members": [{"member": "Cl", "note": "1s of surface O bonded to Si, and to Si of the species; its sort is unchecked against measurements", "r²SCAN": 0.19, "HSE06": 0.21, "PBEsol": 0.21}, {"member": "NMe₂", "note": "1s of surface O bonded to Si, and to Si of the species; its sort is unchecked against measurements", "r²SCAN": -0.08, "HSE06": -0.07, "PBEsol": -0.05}], "agreement": {"margin": 0.1, "all methods": {"on_each_member's_sign": {"agree": 1, "disagree": 0, "too_close_to_tell": 1}, "on_each_pair's_order": {"agree": 1, "disagree": 0}}, "HSE06 against r²SCAN": {"on_each_member's_sign": {"agree": 1, "disagree": 0, "too_close_to_tell": 1}, "on_each_pair's_order": {"agree": 1, "disagree": 0}, "mean_difference": 0.015, "mean_absolute_difference_as_percent_of_the_mean_size": 11.1, "mean_absolute_difference_in_changes_between_members_as_percent_of_their_mean_size": 3.7}, "PBEsol against r²SCAN": {"on_each_member's_sign": {"agree": 1, "disagree": 0, "too_close_to_tell": 1}, "on_each_pair's_order": {"agree": 1, "disagree": 0}, "mean_difference": 0.025, "mean_absolute_difference_as_percent_of_the_mean_size": 18.5, "mean_absolute_difference_in_changes_between_members_as_percent_of_their_mean_size": 3.7}}}]}